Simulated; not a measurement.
{"formula": "BeTe", "space_group": "F-43m", "property": "point defect", "of": {"defect": "F on Te's site"}, "method": {"name": "r²SCAN supercell at one k-point, searched from several starting structures in PBEsol, corrected for its size, and set against HSE06's band edges", "program": "VASP 6.6.1, with our DFT code for the band edges and the permittivity, and pydefect 0.10.1 for the correction", "known_error": "Twenty donors' levels were 0.15 eV from measured ones on average, but the seven deeper than 0.1 eV were 0.4 off and the worst 1.4; formation energies were 0.5 eV off for Schottky and Frenkel pairs, nearly all in halides, and a like calculation of neutral oxygen vacancies was 0.8 eV off."}, "notes": ["F₂ is taken as no richer than at 1000 K and 1 bar, and all else is at 0 K.", "The remaining notes are on the crystal's structure and ground state.", "The gap in r²SCAN is typically 20 to 30% too narrow, by our tests.", "With spin–orbit coupling a gap in r²SCAN is usually too narrow, so it needn't be nearer the real one than the gap without."], "structure": {"cell": {"a": 5.658}, "sites": [["Be", "4a", 0, 0, 0], ["Te", "4c", 0.25, 0.25, 0.25]], "relaxed_in": "r²SCAN", "starting_structure": "a calculated one from the Materials Project"}, "values": {"host_band_gap_eV": 2.7, "stable_charges": [1, 0, -1, -2], "transition_levels": [{"charges": "+1/0", "above_valence_band_eV": 1.8, "below_conduction_band_eV": 0.89}, {"charges": "0/-1", "above_valence_band_eV": 1.81, "below_conduction_band_eV": 0.89}, {"charges": "-1/-2", "above_valence_band_eV": 2.01, "below_conduction_band_eV": 0.69}], "formation_energy_with_fermi_level_at_valence_band_top_eV": {"+1": 1.57, "0": 3.37, "-1": 5.18, "-2": 7.19, "-3": 10.7}, "formation_energy_with_fermi_level_in_mid_gap_eV": 2.92, "growth_for_these_energies": {"favours_the_defect": "most", "chemical_potentials_from_elements_at_0_K_eV": {"F": -5.25, "Te": -0.93}, "in_equilibrium_with": ["elemental Be", "solid BeF₂ from the Materials Project"]}, "unpaired_electrons": {"+1": 0, "0": 1, "-1": 0, "-2": 1}, "capture_of_a_carrier": {"charge_before": 0, "captures": "hole", "zero_phonon_line_eV": 1.8, "relaxation_energy_eV": 0.4, "mean_phonon_energy_meV": 41, "huang_rhys_factor": 9.8, "classical_barrier_to_nonradiative_capture_eV": 1.22, "emission_peak_if_radiative_eV": 1.4, "emission_width_at_300_K_eV": 0.37}}, "ground_state": {"method": "r²SCAN", "program": "our DFT code", "energy_above_hull_meV_per_atom": 0, "magnetic_order": "none"}, "notes_on_the_results": {"notes": ["Charges from +1 to −3 were calculated, in a supercell of 54 atoms whose images lie 12.0 Å apart. There, at one mean-value k-point, away from Γ, VASP relaxed 20 defect structures with PBEsol, and then, with r²SCAN, the best at each charge that the defect held. A relaxation stops, often at its first step in the second functional, once it is predicted to gain under 4 meV more in the first or 8 meV in the second, and that gain is counted. One that runs out of steps may have up to 50 meV left. The size correction (after Kumagai and Oba) uses a static permittivity of 8.2.", "Aligned by the mean electrostatic potential, HSE06's valence-band top lies 0.29 eV below r²SCAN's, and its conduction-band bottom 0.04 eV above r²SCAN's, whose gap is 2.37 eV with the supercell's settings. These values leave out spin–orbit coupling, which narrows the ground state's gap by 0.29 eV. Unless it is said below, a deep level stays put while those edges move, so its depth changes by that edge's shift.", "At a charge of +1, it has 2 Be at 1.63 Å, where Te had 4 Be at 2.45 Å, and lies 1.0 Å off the site. At a charge of 0, with one unpaired electron and 60% of the atoms' spin on two Be, it has 2 Be at 1.61 Å, where Te had 4 Be at 2.45 Å, and lies 1.1 Å off the site. At a charge of −1, it has 2 Be at 1.45 to 1.57 Å, where Te had 4 Be at 2.45 Å, and lies 1.1 Å off the site, and one Be atom has moved 2.6 Å towards the defect's site. At a charge of −2, with one unpaired electron and 81% of the atoms' spin on three Be, it has 2 Be at 1.52 Å, where Te had 4 Be at 2.45 Å, and lies 1.1 Å off the site, and one Be atom has moved 2.7 Å towards the defect's site.", "At a charge of 0 the defect can capture a hole from the valence-band top, which frees 1.80 eV. The atoms then move, by 1.8 amu^½ Å in mass-weighted distance, and give 0.40 eV to phonons, so the emission peaks at 1.40 eV. Of that relaxation, 0.05 eV is the correction for the cell's size, mostly for the ions' polarisation beyond it. The motion and its forces are only those within the cell. By the forces that set off that motion, the phonons' mean energy is 41 meV, and so the Huang–Rhys factor is 9.8. That makes the band 0.30 eV wide at half its height in the cold, and 0.37 eV at 300 K. The two states' parabolas cross 1.2 eV up, which is the classical barrier to capture without light. Any error in HSE06's gap passes into these energies. Stiff modes rule the phonons' mean energy, so the Huang–Rhys factor is a lower bound. In our tests in GaN, this method's emission peaks were 0.15 to 0.9 eV too low.", "The size correction reaches 2.4 eV, so the energy at a charge of −3 is less sure. The charges 0 and −1 are stable by 0.10 eV at most, which is within this method's error, so they may not all be stable. Only the nearest neighbours are listed, so longer bonds may be left out. HSE06 often makes so wide a gap too narrow, by a few tenths of an eV or, in the widest, by over 2 eV, so levels may lie further from one edge or both than is given, and one just inside the true gap may be missed. The edges' error also passes into the formation energies of charged states, and of those with a shallow or localised carrier."]}, "run_times": {"this_property": ["Our DFT code, r²SCAN single point (2 atoms, 6×6×6 k-mesh): 3 s on 4 vCPUs (Intel Xeon).", "Our DFT code, HSE06 single point (2 atoms, 6×6×6 k-mesh): 4 s on 16 vCPUs (Intel Xeon).", "Our DFT code, r²SCAN single point with band energies (2 atoms, 7×7×7 k-mesh, bands at 4 k-points): 6 s on 4 vCPUs (Intel Xeon).", "Our DFT code, r²SCAN DFPT Γ-point phonons, permittivity and Born charges with their ground state (2 atoms, 6×6×6 k-mesh, 6×6×6 k-mesh for the density and further k-points of its own for the field's response): 9 s on 4 vCPUs (Intel Xeon).", "pydefect, finite-size charge corrections, 23 runs: 2 s each on 4 vCPUs (AMD EPYC), summing to 46 s.", "Its runs, timed or not, include those on the perfect crystal, and any on an element, but not those behind its hull of competing phases."]}}